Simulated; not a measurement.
{"formula": "La4SnSeS2", "space_group": "P2/m", "property": "orbital make-up of the electronic states", "method": {"name": "r²SCAN+rVV10, with Löwdin's projections of the states", "program": "our DFT code", "known_error": "In our tests on 61 crystals, our DFT code and VASP agreed within 0.05 eV on a centre and 1 point on a share nine times in ten, but another choice of orbitals often changes a share by 10 to 60% of itself, and typically moves a centre by 0.1 eV, or by 0.3 for an early metal's d and 0.7 for a metal's p."}, "notes": ["Our DFT code projects the states on free atoms' orbitals, made orthogonal by Löwdin's method, and our own script averages over energy, so counts and shares are approximate.", "A shell's centre is the mean energy of the middle 80% of its filled states, over all its element's atoms, and its marks are the means around their 10% and 90% points. Its count includes its share of the bonds, so a formally empty shell has one too.", "Energies are from the Fermi level, and states are counted down to −12 eV, or −17 for La 5d, Sn 5s, Sn 5p, Se 4p and S 3p. A shell may have gaps between its marks, so its centre is a mean and needn't be a level. Weight in a distant band can pull a mark far out, and the centre too.", "Densities of states are of both spins, and are converged to about 5%, except beside narrow peaks and in dips. Those at the Fermi level are averaged over about 0.1 eV, so beside a steep edge they take in its tail.", "The rest of the states lies in shells that aren't named, such as most elements' outer s, or in no orbital, as between the atoms. Most metals' empty p shells aren't projected on, so their neighbours' counts and shares take in part of that weight.", "The d shell of La is wide enough to take in part of the neighbours' states, so its weight in the filled states and at the Fermi level can be too high.", "The f shell of La is empty in the free atom, so its count is mixed in from other states, and its weight in the filled states and at the Fermi level depends much on the projection.", "These states are calculated without spin–orbit coupling, which would split Se 4p and Sn 5p."], "values": {"filled_shells": {"La 5d": {"electrons_per_atom": 2.0, "centre_eV": null, "lower_mark_eV": null, "upper_mark_eV": -0.4}, "La 4f": {"electrons_per_atom": 0.2, "centre_eV": -2.08, "lower_mark_eV": -4.6, "upper_mark_eV": -0.1}, "Sn 5s": {"electrons_per_atom": 1.3, "centre_eV": -6.89, "lower_mark_eV": -7.1, "upper_mark_eV": -5.6}, "Sn 5p": {"electrons_per_atom": 2.9, "centre_eV": -1.33, "lower_mark_eV": -2.1, "upper_mark_eV": -0.7}, "Se 4p": {"electrons_per_atom": 4.5, "centre_eV": -4.0, "lower_mark_eV": -4.9, "upper_mark_eV": -3.6}, "S 3p": {"electrons_per_atom": 4.5, "centre_eV": -4.44, "lower_mark_eV": -5.0, "upper_mark_eV": -3.7}}, "states_at_the_fermi_level_per_eV_per_atom": 0.4, "mean_states_per_eV_per_atom_in_ranges_from_the_fermi_level": {"−1.5 to 0 eV": 0.54, "−0.3 to 0 eV": 0.47, "0 to 0.3 eV": 0.38, "0 to 1.5 eV": 0.78}, "shares_at_the_fermi_level_percent": {"La 5d": 68, "La 4f": 14, "Sn 5p": 7, "S 3p": 3, "Se 4p": 2, "the rest": 6}, "states_at_the_fermi_level_per_eV_per_atom_of_its_element": {"La 5d": 0.54, "La 4f": 0.11, "Sn 5s": 0.001, "Sn 5p": 0.23, "Se 4p": 0.056, "S 3p": 0.049}}, "structure": {"cell": {"a": 7.464, "b": 4.334, "c": 7.486, "beta": 109.63}, "sites": [["La", "2m", 0.2634, 0, 0.7515], ["La", "2n", 0.2667, 0.5, 0.2601], ["Sn", "1a", 0, 0, 0], ["Se", "1f", 0, 0.5, 0.5], ["S", "1e", 0.5, 0.5, 0], ["S", "1g", 0.5, 0, 0.5]], "relaxed_in": "r²SCAN+rVV10", "starting_structure": "a calculated one from the Alexandria database"}, "ground_state": {"method": "r²SCAN+rVV10", "program": "our DFT code", "energy_above_hull_meV_per_atom": 34, "magnetic_order": "none"}, "notes_on_the_results": {"notes": ["Part of La 5d lies far down, among the s bands, which pull its lower mark down to −8.2 eV, and can pull its centre too, which comes out at −2.86 eV, so neither is given as a value.", "Within 1.5 eV of the Fermi level the density of states, per eV and atom and averaged over about 0.1 eV, is highest (1.85) at the upper end of that range. Within 1.5 eV of the Fermi level it is lowest (0.22) at −0.50 eV."]}, "run_times": {"this_property": ["Our DFT code, r²SCAN+rVV10 single point with density of states (8 atoms, 200 k-points, 1,500-point k-mesh for the density of states): 38 s on 16 vCPUs (AMD EPYC)."]}}